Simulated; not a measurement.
{"formula": "V2TeSe3", "space_group": "Pm", "property": "electric field gradients and quadrupole couplings", "method": {"name": "r²SCAN+rVV10", "program": "dft", "known_error": "In our tests on 74 crystals, none a known magnet or with a U, 83 quadrupole couplings lay typically 10% from the measured ones, but small ones can be far off, and in four salts with nearly degenerate d orbitals Fe's Mössbauer splittings were mostly 1.6 to 3 times too large."}, "notes": ["The gradients are for atoms at rest. Vzz is the tensor's principal value of largest size. A coupling is the size of eQVzz/h, for the isotope's tabulated quadrupole moment Q (Stone, IAEA, INDC(NDS)-0833, 2021). A site's number counts its element's sites in the structure's order.", "Spin–orbit coupling is left out, which can move the gradients at and beside Te. In our tests it moved some heavy elements' by next to nothing, and Bi's in Bi₂Se₃ by over half.", "The gradients are those of the magnetic state, whose order, uneven filling of the orbitals or slight distortion can give a site a gradient or an asymmetry that the structure's symmetry forbids. Where it makes a site's atoms differ, the largest is given. An NQR line leaves out the hyperfine field of that order, which would split it.", "The remaining notes are on the crystal's structure and ground state.", "Without a U, r²SCAN+rVV10 can turn an insulating sulfide or selenide with moments into a metal, as r²SCAN did GaV₄S₈ in our tests, though most such metals had no gap in HSE06 either.", "r²SCAN+rVV10 can give a metal moments that are too large, or that the real one lacks, and can choose the wrong order."], "caution": "Some of these results are doubtful; see the notes after them.", "values": {"sites": {"V1": {"Vzz_1e21_V_per_m2": 2.97, "asymmetry": 0.54, "Vzz_axis": "along b", "isotope": "51V", "quadrupole_coupling_size_MHz": 3.74, "highest_NQR_line_MHz": 0.777}, "V2": {"Vzz_1e21_V_per_m2": 3.78, "asymmetry": 0.8, "Vzz_axis": "along b", "isotope": "51V", "quadrupole_coupling_size_MHz": 4.75, "highest_NQR_line_MHz": 0.949}, "Te": {"Vzz_1e21_V_per_m2": 34.2, "asymmetry": 0.18}, "Se1": {"Vzz_1e21_V_per_m2": -3.97, "asymmetry": 0.95}, "Se2": {"Vzz_1e21_V_per_m2": -8.44, "asymmetry": 0.07}, "Se3": {"Vzz_1e21_V_per_m2": 3.79, "asymmetry": 0.57}}}, "structure": {"cell": {"a": 6.281, "b": 3.393, "c": 6.144, "beta": 89.83}, "sites": [["V", "1a", 0, 0, 0], ["V", "1b", 0.4256, 0.5, 0.0067], ["Te", "1a", 0.6451, 0, 0.7304], ["Se", "1a", 0.2946, 0, 0.2625], ["Se", "1b", 0.1368, 0.5, 0.7395], ["Se", "1b", 0.7861, 0.5, 0.2044]], "relaxed_in": "r²SCAN+rVV10", "starting_structure": "a calculated one from the Open Quantum Materials Database"}, "ground_state": {"method": "r²SCAN+rVV10", "program": "dft", "energy_above_hull_meV_per_atom": 74, "magnetic_order": "ferromagnetic", "kind_of_order_is_decided_in_this_method": false}, "notes_on_the_results": {"notes": ["By Löwdin's projections, V1's d orbitals hold 3.79 electrons, and dxy + dx²−y² − (dxz + dyz)/2 − dz² is +0.16, with z along the axis of Vzz; V2's d orbitals hold 3.82 electrons, and dxy + dx²−y² − (dxz + dyz)/2 − dz² is +0.14, with z along the axis of Vzz. These counts move charge from anions to cations, so they compare only between sites with like neighbours, and to about 0.03 electron. A positive imbalance makes Vzz more positive, but uneven p orbitals, which aren't counted, often outweigh it.", "At Te, Se1, Se2 and Se3, a coarser mesh of k-points may change the gradient by up to a quarter, or by 0.04 × 10²¹ V/m² where it is small.", "Where the asymmetry is near 1, Vzz's sign and axis say little.", "The remaining notes are on the crystal's structure and ground state.", "The magnetic order is undecided, since the lowest states are too close to rank with confidence."]}, "run_times": {"this_property": ["r²SCAN+rVV10 single point with electric field gradients, 2 runs (6 atoms, spin-polarised): 1.9 min (1,440 k-points) and 4.0 min (3,060 k-points) on 16 vCPUs (AMD EPYC).", "r²SCAN+rVV10 single point (6 atoms, 660 k-points, spin-polarised): 65 s on 16 vCPUs (AMD EPYC).", "Together these used 1.9 vCPU-hours."]}}